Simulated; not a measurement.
{"formula": "Cu2HgSnSe2S2", "space_group": "Fmm2", "property": "refractive index and optical absorption", "method": {"name": "r²SCAN by independent particles, moved to HSE06's gap, without excitons, local fields, phonons or spin–orbit coupling", "program": "dft"}, "notes": ["Optical spectrum by independent particles, in the DFT code with r²SCAN, without excitons, local fields, phonons or spin–orbit coupling. Every transition is moved up by 0.47 eV, which makes the least direct gap 0.55 eV, as in HSE06. That is also its band gap.", "The remaining notes are on the crystal's structure and ground state.", "r²SCAN puts Cu's and Ag's filled d levels too high, so such a compound's gap is typically 0.6 to 1.1 eV too narrow, and can close."], "caution": "Some of these results are doubtful; see the notes after them.", "structure": {"cell": {"a": 8.085, "b": 8.092, "c": 11.226}, "sites": [["Cu", "8b", 0.25, 0.25, 0], ["Hg", "4a", 0, 0, 0.2313], ["Sn", "4a", 0, 0, 0.7334], ["Se", "8c", 0, 0.2435, 0.8793], ["S", "8d", 0.2387, 0, 0.5965]], "relaxed_in": "r²SCAN", "starting_structure": "a calculated one from the Open Quantum Materials Database"}, "values": {"refractive_index_at_589_nm": null, "onset_of_direct_absorption_at_1_per_μm_eV": null}, "ground_state": {"method": "r²SCAN", "program": "dft", "energy_above_hull_meV_per_atom": 25, "magnetic_order": "none"}, "notes_on_the_results": {"notes": ["The unshifted direct gap is under 0.15 eV. The dipoles grow as one over that gap, and a shift doesn't shrink them, so the absorption near the edge can be far too high. So none of the figures in these notes is given as a value.", "The transition across r²SCAN's least direct gap, at Γ, is weak: its Kane energy 2|p|²/m is 0.20 eV, as a mean over polarisations (0.59 along a, 0.00 along b and 0.00 along c). The first one at that point whose mean Kane energy is 1 eV or more lies 0.24 eV higher.", "Averaged over polarisations, absorption reaches 1 per μm (10⁴ cm⁻¹) at 0.55 eV, which is 0.01 eV above the band gap of 0.54 eV, and 10 per μm at 1.44 eV. At 589 nm (2.10 eV) it is 28 per μm.", "The polarisations' onsets lie close together: their spread, from where one reaches 1 per μm to where all do, is 0.03 eV.", "Up to 8 eV, the mean ε₂ has peaks of 8.2 at 2.0 eV, 8.7 at 4.5 eV and 7.6 at 5.8 eV.", "With the ions held, the mean permittivity is 12.06 in the static limit, for a long-wave index of 3.47 and a birefringence of 0.183. At 589 nm the mean refractive index is 3.06 (2.62 along a, 3.07 along b and 3.43 along c), with a birefringence of 0.807. That photon's energy lies above the direct gap, so the index there is the real part of a complex one, and can change fast with the wavelength. The mean index doesn't rise from 656 nm to 486, where it is 3.47 and 2.73, so it has no Abbe number.", "Sunlight (AM1.5G) offers 65.3 mA/cm² above the band gap of 0.54 eV, of which a film 500 nm thick on a mirror, with no reflection at its front, absorbs 64.3. With only the radiative loss of a perfect absorber with that gap, the film's efficiency would be 16.5%.", "The shift exceeds the gap that it corrects, so the strength of the absorption near the edge is uncertain. If p, d or f levels of Hg form a band edge, spin–orbit coupling mixes them, which can brighten a weak or forbidden transition, though not one that parity forbids."], "on_the_method": {"known_error": "Our tests don't cover a spectrum that fails its checks."}}, "run_times": {"this_property": ["HSE06 single point with band energies, 2 runs (8 atoms, 75 k-points): 25 s (bands at 3 k-points) and 44 s (bands at 4 k-points) on 16 vCPUs.", "HSE06 single point (8 atoms, 75 k-points): 39 s on 16 vCPUs (AMD EPYC).", "r²SCAN single point with independent-particle optics, 2 runs (8 atoms, 400 k-points): 41 s (1 k-point for the optics, 11 empty bands) and 23 min (35 empty bands) on 4 vCPUs (AMD EPYC).", "Together these used 2.1 vCPU-hours."]}}